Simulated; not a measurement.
{"formula": "CrZn15", "space_group": "P-6m2", "property": "magnetic moments under pressure", "method": {"name": "r²SCAN, from cells of slightly less and more volume with the shape and atoms relaxed, at 0 K", "program": "dft", "known_error": "In our tests of r²SCAN on three strongly magnetic metals, the net moment's fall with pressure was within 12% of the measured one in two of them, but three times too small in YFe₂, and in 29 crystals whose d ln m/d ln V was 1 or more, another meta-GGA found no magnetic order in half, and typically differed by a factor of two in the rest."}, "notes": ["The remaining notes are on the crystal's structure and ground state.", "r²SCAN puts the magnetic metals Cr, Fe and Co too low in energy beside many of their compounds, so one that has been made can seem unstable, most of all where that element is among its competing phases.", "r²SCAN can give a metal moments that are too large, or that the real one lacks, and can choose the wrong order."], "caution": "The crystal's structure or ground state is in some doubt; see the notes after the results.", "structure": {"cell": {"a": 5.483, "c": 8.68}, "sites": [["Cr", "1a", 0, 0, 0], ["Zn", "1b", 0, 0, 0.5], ["Zn", "2h", "1/3", "2/3", 0.2499], ["Zn", "3j", 0.5015, 0.4985, 0], ["Zn", "3k", 0.4997, 0.5003, 0.5], ["Zn", "6n", 0.834, 0.166, 0.2516]], "relaxed_in": "r²SCAN", "starting_structure": "a calculated one from the Alexandria database"}, "values": {"log_moment_slope_with_log_volume": 0.51, "hydrostatic_bulk_modulus_GPa": 94.5}, "ground_state": {"method": "r²SCAN", "program": "dft", "energy_above_hull_meV_per_atom": 22, "magnetic_order": "antiferromagnetic"}, "notes_on_the_results": {"notes": ["With 2% less and more volume (steps of 0.02 in ln V), and the shape and atoms relaxed, in the same magnetic order, the pressure changes by +1.99 and −1.79 GPa, which is a bulk modulus of 94.5 GPa. Each 1% of volume changes a by 0.35% and c by 0.29%.", "The integral of the spin density's size, which is 0.28 μB per atom, changes by −1.04% when squeezed and by +0.99% when stretched, so d ln m/d ln V is 0.51.", "The remaining notes are on the crystal's structure and ground state.", "A non-collinear magnetic order, of which none was calculated, is likely to be lower."]}, "run_times": {"this_property": ["r²SCAN relaxation in a fixed cell, 8 runs (32 atoms, 224 k-points, spin-polarised): from 2.6 min (2 steps) to 4.4 min (3 steps) on 16 vCPUs (AMD EPYC), summing to 25 min."]}}